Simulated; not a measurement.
{"formula": "LaMg4Cu", "space_group": "P-62m", "property": "electron–phonon coupling and superconductivity", "method": {"name": "Harmonic phonons and their coupling to the electrons by linear response in r²SCAN, without spin–orbit coupling, and then the isotropic Eliashberg equations, with an assumed μ* of 0.13, the conventional value (arXiv:cond-mat/9604124), which we take at the phonons' root mean square energy", "program": "dft", "known_error": "In our tests on 39 superconductors it gave 0.3 to 5.5 times the measured transition temperature, and typically 1.3 times, on 20 its λ was typically 1.5 times the value inferred from experiment, and a few metals that hardly superconduct, or don't, got transitions of up to 12 K."}, "notes": ["The mesh of phonons stands for a supercell 14 Å wide. The electrons' smearing of 0.4 eV, with which the phonons were calculated, can hide a weak charge-density wave. For the sums over the Fermi surface, the phonons and their coupling were interpolated onto a much denser mesh.", "A transition temperature of zero means that none was found down to 0.1 K."], "caution": "Some of these results are doubtful; see the notes after them.", "structure": {"cell": {"a": 10.294, "c": 4.562}, "sites": [["La", "3f", 0.4067, 0, 0], ["Mg", "3f", 0.748, 0, 0], ["Mg", "3g", 0.1646, 0, 0.5], ["Mg", "6k", 0.1838, 0.7035, 0.5], ["Cu", "1a", 0, 0, 0], ["Cu", "2c", "1/3", "2/3", 0]], "relaxed_in": "r²SCAN", "starting_structure": "a calculated one from the Materials Project"}, "values": {"electron_phonon_coupling_lambda": 0.35, "lambda_by_the_element_that_moves": {"La": 0.11, "Mg": 0.16, "Cu": 0.08}, "three_lowest_branches_share_of_lambda_percent": 21, "most_strongly_coupled_share_of_the_zone_that_gives_half_of_lambda_percent": 46, "superconducting_temperature_K": 0.0, "superconducting_temperature_at_other_mu_star_K": {"0.10": 0.2, "0.16": 0}, "superconducting_temperature_anisotropic_K": 0.0, "sommerfeld_coefficient_with_phonon_enhancement_mJ_per_K2_per_mol_of_formula_units": 12, "states_of_both_spins_at_fermi_level_per_eV_per_atom": 0.62, "plasma_energy_eV": 3.4, "root_mean_square_fermi_speed_1e6_m_per_s": 0.41, "coupling_weighted_logarithmic_mean_phonon_energy_meV": 13, "coupling_weighted_root_mean_square_phonon_energy_meV": 17, "lambda_times_mean_square_phonon_energy_meV2": 100, "phonon_energy_below_which_half_of_lambda_lies_meV": 12, "highest_phonon_energy_meV": 36}, "ground_state": {"method": "r²SCAN", "program": "dft", "energy_above_hull_meV_per_atom": 11, "magnetic_order": "none"}, "notes_on_the_results": {"notes": ["The values aren't for the structure given, but for the one to which it relaxes again in r²SCAN, where its volume is 0.1% larger and its cell's proportions change by 2%.", "With an eighth of the points on the mesh for the Fermi surface, λ comes out 2% lower. The full mesh's density of states is within 3% of the converged one. The phonons' own mesh wasn't refined. At q = (0, 0, 0.5) and q = (0.5, 0, 0.5) in the reciprocal axes of the cell that is given, where a distortion would double the primitive cell, the phonons are merely interpolated, so an instability there could be missed.", "The remaining notes are on the crystal's structure and ground state.", "Learned potentials relaxed some other structures of this formula and put them higher, and DFT didn't calculate them, so one may still be lower."]}, "run_times": {"this_property": ["r²SCAN single point (18 atoms, 45 k-points): 26 s on 4 vCPUs (Intel Xeon).", "r²SCAN single point (18 atoms, 275 k-points): 19 s on 16 vCPUs (Intel Xeon).", "r²SCAN relaxation (18 atoms, 128 k-points, 6 steps): 47 s on 16 vCPUs (Intel Xeon).", "r²SCAN DFPT electron–phonon coupling with its ground state, Boltzmann resistivity and Eliashberg equations (18 atoms, 96 k-points, 12-point q-mesh, 2,592-point fine k- and q-mesh): 41 min on 60 vCPUs (Intel Xeon).", "Together these used 42 vCPU-hours."]}}